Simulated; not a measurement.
{"formula": "W3Mo", "space_group": "Immm", "property": "pair of antisites", "of": {"defect": "Mo and W on each other's sites", "charge": 0}, "method": {"name": "r²SCAN supercell, relaxed in a fixed cell", "program": "dft", "known_error": "It wasn't checked against measurement; in our tests larger cells changed it by up to 0.52 eV, and may change it by more where the two atoms aren't neighbours or leave their sites."}, "notes": ["Two nearby atoms of unlike elements, from among Mo and W, were exchanged in a supercell of 48 atoms that repeats every 9.5 Å, and all atoms were relaxed in the fixed cell.", "An element's sites are numbered in the order in which the structure lists them.", "The values leave out spin–orbit coupling."], "values": {"energy_to_exchange_two_nearby_atoms_eV": 0.01}, "structure": {"cell": {"a": 3.164, "b": 4.476, "c": 8.95}, "sites": [["W", "2a", 0, 0, 0], ["W", "4j", 0.5, 0, 0.2501], ["Mo", "2c", 0.5, 0.5, 0]], "relaxed_in": "r²SCAN", "starting_structure": "a calculated one from the Alexandria database"}, "ground_state": {"method": "r²SCAN", "program": "dft", "energy_above_hull_meV_per_atom": 2, "magnetic_order": "none"}, "notes_on_the_results": {"notes": ["The cheapest pair is Mo–W2 (2.74 Å), whose exchange takes 0.01 eV.", "The mean distance to the atoms that were nearest to each site goes from 2.74 to 2.74 Å with W on Mo's site (7 W and 1 Mo) and from 2.74 to 2.74 Å with Mo on W2's site (7 W and 1 Mo).", "A learned potential (PET-OMat) gave DFT its first guesses, and found no other low minimum by pushing the atoms around this pair, leaving aside any in which it goes back. Also relaxed: Mo–W1 (2.74 Å), 0.01 eV higher."]}, "run_times": {"this_property": ["The learned potential PET-OMat, relaxations of a supercell with an antisite pair (48 atoms, 2 defect positions): 23 s on 16 vCPUs (AMD EPYC).", "r²SCAN relaxation in a fixed cell, 3 runs (48 atoms, 3×3×3 k-mesh, 4 steps): 54 to 90 s each on 16 vCPUs (Intel Xeon), summing to 3.9 min.", "r²SCAN single point, 6 runs (48 atoms): from 89 s (3×3×3 k-mesh, spin-polarised) to 6.1 min (180 k-points) on 16 vCPUs (Intel Xeon), summing to 20 min.", "r²SCAN single point, 2 runs (4 atoms): 14 s (324 k-points) and 66 s (2,160 k-points) on 4 vCPUs (Intel Xeon).", "Together these used 6.4 vCPU-hours.", "Its runs, timed or not, include those on the perfect crystal."]}}